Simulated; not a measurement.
{"step": "CHNH* → CH* + NH*", "face": "NiAl(100)", "about": "Part of a network of reactions for the thermal atomic layer deposition of NiAl on itself. The slab was cut from the crystal at rev-vdW-DF2's lattice (a = 2.881 Å), and is 8.6 Å thick, with its lowest 57% of atoms held and Al outermost. In rev-vdW-DF2 its surface energy is 26% above that of the lowest face that was tried, (110), at chemical potentials midway between those of the film's equilibria with its two neighbouring solids. In rev-vdW-DF2's tests of this slab with Cl, CO and an adatom, a finer k-mesh than the energies' moved an energy of adsorption by up to 0.02 eV (1.4%), a wider cell (where the site was the same) by 0.007 eV (0.4%), and more held layers by 0.03 eV (1.9%), where the percentages are of those energies' mean size.", "method": "Plane-wave PAW DFT in our DFT code. rev-vdW-DF2 made the structures and vibrations, from starts that learned potentials proposed, and r²SCAN+rVV10, optB88-vdW and RPBE are single points on those structures. optB88-vdW is close kin to rev-vdW-DF2, so their agreement shows little, and RPBE has no dispersion, so it binds large fragments too weakly. A star marks what is adsorbed. Each fragment is alone in its cell on a clean face, where a film that grows is crowded and rough. Energies are electronic, with no zero-point energy unless they say so. The slab is Al48Ni36, with its lowest 48 atoms held, in a cell of 1.00 nm² by 25 Å, with a dipole correction. Its k-mesh is 2×2 shifted for structures and 3×3 shifted for energies, which are extrapolated from a Gaussian smearing of 0.2 eV. Each energy had a search for lower electronic states. rev-vdW-DF2's also tested for a magnet, and the other methods have spin only where it found one. Wavenumbers are with the slab held still, so by the reduced mass the stretch of a bond to one of its atoms is too low, by up to about half where that atom is much the lighter. Reactants and products are each at their lowest found, and apart, from runs that aren't among those timed here. Atoms count as bonded within 1.22 times the sum of their covalent radii plus 0.1 Å, and hollows of different stacking aren't told apart.", "search": "The learned potential PET-MAD began 18 scans and 40 guesses with the bonds half made, and refined the lowest, which it also tried at 24 other places. Another learned potential climbed from 32 copies of the lowest tops. DFT tried 1 of the lowest paths, and a lower one may exist. Moves between sites and conformers are taken to be faster than the step. One calculator jumped between all these structures, which is the likely cause of any warning on its trajectory's energy.", "known_errors": ["Against 15 barriers of small molecules on Ru, Rh, Ir and NiAl, derived from measurements (three are those of functionals that match molecular beams, one of them RPBE), the mean absolute error was 0.41 eV (46% of the mean size) in rev-vdW-DF2, 0.50 (55%) in r²SCAN+rVV10, 0.35 (39%) in optB88-vdW and 0.16 (18%) in RPBE. On average rev-vdW-DF2 put the 7 from the gas 0.56 eV (77%) too low, the 5 splittings on the surface 0.29 eV (31%) too low and the 3 recombinations 0.28 eV (22%) too high. In rev-vdW-DF2, 29 differences between them of over 0.2 eV (0.87 on average) were 58% off, and 86% had the right sign. So rev-vdW-DF2 missed our pass mark (0.2 eV and 25%, with differences under 50% off and 85% right in sign). RPBE met it. Trends between faces are barely tested. No measured case had a halogen, a precursor or a large ligand, or was on Mo or a silicide.", "A random 162 steps were searched again on PET-MAD alone, about three times as hard and from another seed. In rev-vdW-DF2 its top was over 0.1 eV lower (about 14% of a typical barrier) in 24, and that much higher in 11. Only 10 of the lower ones were converged saddles that lead to the products, and those were at most 0.5 eV lower.", "As a test of the program alone, VASP made r²SCAN+rVV10 single points on the same structures for 1099 steps of smaller fragments without spin. Its barriers differed from our DFT code's by a mean 0.004 eV (0.6% of their mean size), and by at most 0.03."], "outcome": "The top is a saddle that was converged on DFT's forces, with a negative curvature along its mode. DFT relaxations from its two sides gave the structures before and after it. Those could stop at 0.05 eV/Å, so either may be a shelf and no true minimum.", "top_above_the_reactants_eV": {"rev-vdW-DF2": 1.14, "r²SCAN+rVV10": 1.19, "optB88-vdW": 1.05, "RPBE": 1.12, "range": "0.14 eV, 12% of their mean size (0.14 eV without RPBE)"}, "reaction_energy_eV": {"rev-vdW-DF2": -0.12, "r²SCAN+rVV10": -0.11, "optB88-vdW": -0.24, "RPBE": -0.19, "range": "0.13 eV, 79% of their mean size (0.13 eV without RPBE)", "signs": "agree"}, "rates": {"about": "By transition-state theory, at kT/h over the highest in free energy of the top and the two sides, with no tunnelling, diffusion or count of equivalent paths. Where two fragments meet, a constant is per site, and is to be multiplied by both coverages. The adsorbate's atoms vibrate harmonically on a rigid slab, with imaginary modes and those under 50 cm⁻¹ raised to that, which understates the entropy of what is loosely bound.", "°C": [200, 300, 400], "forward": {"rev-vdW-DF2_zero_point_change_to_the_top_eV": -0.11, "rev-vdW-DF2_prefactor_over_the_top_at_300_°C_per_s": "2.3e+13", "log10_rate_constant_per_s": {"rev-vdW-DF2": [2.3, 4.3, 5.8], "r²SCAN+rVV10": [1.8, 3.9, 5.4], "optB88-vdW": [3.3, 5.1, 6.4], "RPBE": [2.5, 4.5, 5.9], "range": [1.5, 1.2, 1.0], "range_without_RPBE": [1.5, 1.2, 1.0]}}, "backward": {"rev-vdW-DF2_zero_point_change_to_the_top_eV": -0.03, "rev-vdW-DF2_prefactor_over_the_top_at_300_°C_per_s": "1.1e+13", "log10_rate_constant_per_s": {"rev-vdW-DF2": [-0.2, 2.2, 3.8], "r²SCAN+rVV10": [-0.5, 1.9, 3.6], "optB88-vdW": [-0.4, 2.0, 3.6], "RPBE": [-0.7, 1.7, 3.4], "range": [0.5, 0.5, 0.4], "range_without_RPBE": [0.3, 0.3, 0.2]}}}, "in_rev-vdW-DF2": {"apart": {"CHNH*": "C to 2 Al; N to 2 Al", "CH*": "C to 4 Al", "NH*": "N to 3 Al"}, "along_the_path": {"before": {"eV_against_the_top_on_the_structures_mesh": -1.15, "parting_C1–N3_Å": 1.53, "bonded": "C to 2 Al; N to 2 Al"}, "top": {"eV_against_the_top_on_the_structures_mesh": 0.0, "parting_C1–N3_Å": 2.59, "bonded": "C to 2 Al; N to 2 Al"}, "after": {"eV_against_the_top_on_the_structures_mesh": -1.18, "parting_C1–N3_Å": 4.17, "bonded": "C to 4 Al; N to 2 Al"}}, "at_the_top": {"bonds_to_the_slab_Å": {"C1–Al(s)": [1.95, 1.95], "N3–Al(s)": [1.87, 1.87]}, "own_bonds_Å": {"C1–H2": 1.1, "N3–H4": 1.02}, "bader_charge_e": -2.76, "bader_charges_e": {"C1": -1.41, "H2": 0.05, "N3": -1.75, "H4": 0.35}, "work_function_eV": {"clean": 4.22, "with_it": 4.07}, "largest_move_of_a_slab_atom_Å": 0.2, "wavenumbers_cm-1": "224i 141 391 471 496 520 550 583 723 814 3048 3408", "structure_Å": "C1 0.00 0.00 1.42; H2 -0.02 0.01 2.51; N3 2.16 -1.44 1.38; H4 2.44 -1.62 2.35; Al(s) -0.85 -1.11 0.05; Al(s) 0.69 1.21 0.05; Al(s) 3.10 -0.45 0.11; Al(s) 1.60 -2.69 0.11"}}, "run_times": ["a search for a fragment's poses with the learned potential PET-MAD (88 atoms): 135 s on 16 vCPUs (AMD EPYC).", "a search for a step's saddles with the learned potential PET-MAD (88 atoms): 592 s on 16 vCPUs (Intel Xeon).", "rev-vdW-DF2 search for a saddle and its ends in our DFT code, with the learned potential PET-MAD choosing the steps (88 atoms): 562 s on 16 vCPUs (AMD EPYC).", "rev-vdW-DF2 relaxation of a slab in our DFT code (84 atoms): 53 s on 16 vCPUs (Intel Xeon).", "rev-vdW-DF2 single point on a slab in our DFT code, with a search for lower electronic states, 3 runs (84 to 88 atoms): 25 to 516 s each on 16 vCPUs (AMD EPYC, Intel Xeon).", "r²SCAN+rVV10 single point on a slab in our DFT code, with a search for lower electronic states, 2 runs (84 to 88 atoms): 149 to 214 s each on 16 vCPUs (Intel Xeon).", "optB88-vdW single point on a slab in our DFT code, with a search for lower electronic states, 2 runs (84 to 88 atoms): 37 to 43 s each on 16 vCPUs (AMD EPYC, Intel Xeon).", "RPBE single point on a slab in our DFT code, with a search for lower electronic states, 2 runs (84 to 88 atoms): 42 to 58 s each on 16 vCPUs (Intel Xeon).", "searches for saddles and their ends with a learned potential, and not DFT (88 atoms): 33 s on one shared H100.", "rev-vdW-DF2 force constants of an adsorbate by finite differences in our DFT code (88 atoms): 243 s on 16 vCPUs (AMD EPYC)."]}